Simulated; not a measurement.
{"formula": "In5As3Se3", "space_group": "Pmm2", "property": "Pockels effect", "method": {"name": "r²SCAN perturbation theory for χ⁽²⁾, the Raman tensors and the Born charges, and r²SCAN+rVV10 finite displacements for the vibrations at Γ, in a clamped cell at 0 K and at low optical frequency", "program": "The DFT code, with our own scripts for combining those by Veithen, Gonze and Ghosez's formula", "known_error": "The error of these figures isn't known, since our tests against measurement counted no such run."}, "caution": "Some of these results are doubtful; see the notes after them.", "values": {"largest_r_pm_per_V": null, "largest_n3r_pm_per_V": null, "largest_n3r_over_the_permittivity_along_the_field_pm_per_V": null}, "structure": {"cell": {"a": 4.221, "b": 12.622, "c": 5.993}, "sites": [["In", "1a", 0, 0, 0], ["In", "2g", 0, 0.3454, 0.0093], ["In", "2h", 0.5, 0.1721, 0.5038], ["As", "1c", 0.5, 0, 0.2573], ["As", "2g", 0, 0.1735, 0.7608], ["Se", "1b", 0, 0.5, 0.7416], ["Se", "2h", 0.5, 0.351, 0.2812]], "relaxed_in": "r²SCAN+rVV10", "starting_structure": "a calculated one, made by putting other elements into a structure from the Materials Project or the Crystallography Open Database and relaxing it with the learned potential PET-OMat"}, "ground_state": {"method": "r²SCAN+rVV10", "program": "dft", "energy_above_hull_meV_per_atom": 15, "magnetic_order": "none"}, "notes_on_the_results": {"notes": ["This run failed a check, so its figures are only in these notes, as calculated, and aren't given as values. In r²SCAN+rVV10 the least direct gap is only 0.40 eV, under our limit of 0.7 eV, below which a response of third order depends strongly on the gap, and may not be converged.", "The electrons' response keeps r²SCAN's own gap, which is about 0.4 eV on its k-mesh, though a mesh can miss the band edges. The cell is clamped, as above its acoustic resonances, so the part that a piezoelectric strain adds is left out.", "r in pm/V, with its electrons' and its ions' parts in brackets, and x, y and z along a, b and c: r₅₁ = −4.36 (−4.00, −0.36), r₁₃ = −3.35 (−3.77, +0.41), r₄₂ = +2.92 (+3.69, −0.77), r₂₃ = +2.32 (+3.67, −1.35), r₃₃ = −0.42 (−0.17, −0.25), and symmetry gives the rest.", "The largest coefficient for any polarisation of the light and direction of the field is 4.80 pm/V, for light polarised at θ = 50° from z and φ = 0° from x, and a field at θ = 64° from z and φ = 0° from x. The clamped permittivity along that field is 15.0.", "Of that coefficient, taken as positive, the electrons give +4.54 pm/V and the ions +0.26. The ions' largest parts come from the vibrations at 30 cm⁻¹ (+1.36 pm/V, with its kinetic energy 91% on Se), 219 cm⁻¹ (−0.48 pm/V, with 63% on As and 37% on In) and 167 cm⁻¹ (−0.45 pm/V, with 67% on Se and 33% on In).", "The electrons' refractive index n at low frequency is 3.077 for light polarised along a, 2.995 along b and 2.989 along c. A field E changes the refractive index n by −n³rE/2.", "The product n³r reaches 135 pm/V, for about the same light and field as r.", "The ratio of n³r to the clamped permittivity along the field reaches 9.42 pm/V, for light polarised at θ = 57° from z and φ = 0° from x, and a field at θ = 42° from z and φ = 0° from x. There n is 3.050, the clamped permittivity is 13.6, and r is 4.52 pm/V, of which the electrons give +4.46 pm/V and the ions +0.06. The ions' largest parts come from the vibrations at 30 cm⁻¹ (+0.95 pm/V, with its kinetic energy 91% on Se) and 219 cm⁻¹ (−0.34 pm/V, with 63% on As and 37% on In).", "The remaining notes are on the crystal's structure and ground state.", "In r²SCAN+rVV10, a gap as narrow as this crystal's is often half the real one, or less."]}, "run_times": {"this_property": ["r²SCAN DFPT Raman tensors and χ⁽²⁾ with their ground state (11 atoms, 48 k-points, 364-point k-mesh for the density and further k-points of its own for the field's response): 25 min on 16 vCPUs (AMD EPYC).", "r²SCAN+rVV10 finite-difference Γ-point phonons with their ground state (11 atoms, 150 k-points): 3.2 min on 16 vCPUs (AMD EPYC).", "r²SCAN DFPT permittivity and Born charges with their ground state (11 atoms, 150 k-points, further k-points of its own for the field's response): 82 s on 16 vCPUs (AMD EPYC).", "Together these used 7.9 vCPU-hours."]}}